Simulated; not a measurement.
{"formula": "IrSbS", "space_group": "Pca2_1", "property": "Bader charges", "method": {"name": "r²SCAN, with Bader's analysis of the density", "program": "our DFT code", "known_error": "In our tests on over 100 crystals, our DFT code's and VASP's mean charges of an element differed by 0.01 e in the median, and by about 0.3 e at most, in perchlorates, where our DFT code's match a calculation with all the electrons."}, "notes": ["A Bader charge is not an oxidation state: in a salt it's usually smaller, and in an alloy it also counts how the atoms share the space.", "Our own script averages the atoms' charges, and gives any maximum of the density on a bond between two like atoms of a non-metal or metalloid to those atoms.", "The values leave out spin–orbit coupling.", "The remaining notes are on the crystal's structure and ground state.", "The gap in r²SCAN is typically 20 to 30% too narrow, by our tests."], "values": {"mean_charges_e": {"Ir": -0.23, "Sb": 0.82, "S": -0.59}, "mean_basin_volumes_Å3": {"Ir": 19.0, "Sb": 19.0, "S": 18.0}}, "structure": {"cell": {"a": 6.079, "b": 6.066, "c": 6.079}, "sites": [["Ir", "4a", 0.0093, 0.2347, 0], ["Sb", "4a", 0.1194, 0.6344, 0.1166], ["S", "4a", 0.118, 0.1266, 0.3795]], "relaxed_in": "r²SCAN", "starting_structure": "a calculated one from the Materials Project"}, "ground_state": {"method": "r²SCAN", "program": "our DFT code", "energy_above_hull_meV_per_atom": 0, "magnetic_order": "none"}, "run_times": {"this_property": ["Our DFT code, r²SCAN single point with Bader charges (12 atoms, 200 k-points): 32 s on 4 vCPUs (AMD EPYC)."]}}